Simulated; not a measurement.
{"formula": "Cs3Sr2SnBr9", "space_group": "P-3m1", "property": "refractive index and optical absorption", "method": {"name": "r²SCAN+rVV10 by independent particles, moved to HSE06's gap, without excitons, local fields, phonons or spin–orbit coupling", "program": "dft", "known_error": "In our tests on 54 crystals with direct gaps over 1.2 eV, it missed the refractive index measured below the gap by 3% on average, while Abbe numbers were about a quarter too high, and absorption near the edge was often only half the measured."}, "notes": ["The onsets rest on HSE06's gap, which is too narrow in such halides, and leave out excitons, which lower a real edge and so take back part of that error. In our tests on five, that gap lay from 1.5 eV under the measured edge of absorption to 0.3 above it.", "The remaining notes are on the crystal's structure and ground state.", "The gap of a halide in r²SCAN+rVV10 is typically 25 to 35% too narrow, by our tests.", "With spin–orbit coupling a gap in r²SCAN+rVV10 is usually too narrow, so it needn't be nearer the real one than the gap without."], "caution": "Some of these results are doubtful; see the notes after them.", "values": {"refractive_index_at_long_wavelengths": 1.79, "electronic_permittivity": 3.2, "refractive_index_at_589_nm": 1.84, "birefringence_at_long_wavelengths": 0.001, "birefringence_at_589_nm": 0.001, "abbe_number": 21, "onset_of_direct_absorption_at_1_per_μm_eV": 4.29, "onset_above_band_gap_eV": 0.18, "onset_of_direct_absorption_at_10_per_μm_eV": 4.41, "direct_absorption_at_589_nm_per_μm": 0, "efficiency_of_an_ideal_solar_cell_0.5_μm_thick_by_direct_absorption_percent": 0.0}, "structure": {"cell": {"a": 8.314, "c": 10.189}, "sites": [["Cs", "1a", 0, 0, 0], ["Cs", "2d", "1/3", "2/3", 0.338], ["Sr", "2d", "1/3", "2/3", 0.832], ["Sn", "1b", 0, 0, 0.5], ["Br", "3e", 0.5, 0, 0], ["Br", "6i", 0.1654, 0.8346, 0.6641]], "relaxed_in": "r²SCAN+rVV10", "starting_structure": "a calculated one from the Alexandria database"}, "ground_state": {"method": "r²SCAN+rVV10", "program": "dft", "energy_above_hull_meV_per_atom": 45, "magnetic_order": "none"}, "notes_on_the_results": {"notes": ["Every transition is moved up by 0.46 eV, which makes the least direct gap 4.24 eV, as in HSE06. The band gap in HSE06 is 4.11 eV, and without phonons nothing is absorbed between the two.", "The transition across r²SCAN+rVV10's least direct gap, at A, is allowed: its Kane energy 2|p|²/m is 1.41 eV, as a mean over polarisations (0.00 across c and 4.2 along c).", "Some polarisation reaches 1 per μm at 4.25 eV, and at 4.36 eV all of them do, a spread of 0.12 eV. By axis, it is first reached at 4.36 eV across c and 4.25 eV along c.", "Up to 11 eV, the mean ε₂, smoothed by 0.1 eV, has 5 peaks, of which the lowest in energy and the most prominent are 3.8 at 4.7 eV, 3.0 at 5.9 eV, 4.8 at 6.8 eV and 4.6 at 7.6 eV.", "Spin–orbit coupling, which is left out, narrows the least direct gap by 0.11 eV, and may move the onsets by as much."]}, "run_times": {"this_property": ["HSE06 single point with band energies (15 atoms, 18 k-points, bands at 3 k-points): 35 s on 16 vCPUs (Intel Xeon).", "r²SCAN+rVV10 single point with independent-particle optics (15 atoms, 36 k-points, 174 bands, k·p interpolation between the k-points): 97 s on 4 vCPUs (Intel Xeon).", "r²SCAN+rVV10 single point with independent-particle optics (15 atoms, 36 k-points, 1 k-point for the optics, 56 empty bands): 58 s on 4 vCPUs (Intel Xeon).", "Together these used 20 vCPU-minutes."]}}